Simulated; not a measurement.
{"material": "amorphous SiO₂/largely crystalline HfO₂ with an oxide layer of 50% Ga and 50% Sn", "family": "dipole layers between amorphous silica and largely crystalline hafnia", "design": {"dopant": "Sn", "codopant": "Ga", "share": 50}, "added_cations_1e14_per_cm2": {"Ga": 3.63, "Sn": 3.63}, "method": "Learned potentials made this structure. NEP89 quenched the two films, and PET-MAD relaxed them, and then, with every mass set to 25 u, melted the middle of the stack at 5000 K, held it at 3200 K for 4.5 ps, cooled it to 1400 K in 9 ps and then to 100 K, and relaxed it. r²SCAN at 500 eV (PAW, Γ point, dipole correction) then relaxed it for up to 12 steps, towards 0.12 eV/Å. Atoms tagged 0 stayed where the potentials put them, and those tagged 2 moved as one body. The undoped stacks' and crystalline oxides' values were calculated beforehand in the DFT code, with the same PAW files. A threshold shift is the vacuum step of a blank, which is the same stack with a layer of HfO₂, less this stack's.", "check_against_measurements": "This method missed its check: for six elements, differences between mean shifts were 0.32 V off, where 0.25 was allowed and predicting no change gives 0.44. That supports a large change's direction, and not its size. The other quantities are unchecked. No measured shift was compared for Ga. No measured shift was compared for Sn.", "limits": "There is no silicon channel, gate metal or fixed charge, and the layer was put at the interface by hand. The potentials have no explicit long-range electrostatics. PET-MAD's energies favour large dipoles more than r²SCAN's do, so it probably exaggerates differences between layers. The slab's free faces can set its gap. The melt's height is fixed by an assumed volume for each oxide, which the added thickness mostly repeats.", "note": "This is one small glass. Its step scatters from glass to glass by 0.6 to 1.2 V, depending on the layer, so only the mean of many is a prediction. A state's shares are as the DFT code divides it among the atoms, and another division would give other shares.", "zero_of_the_shifts": "The blank only adds HfO₂ to HfO₂, which should shift nothing, yet its vacuum step lies 0.26 ± 0.05 V from that of the stack with no layer, for an unknown cause. So the zero of these shifts is unsure by about that much, and those from the blank were mostly more negative than the measured ones.", "threshold_shift_of_all_cells_V": {"mean": 0.035, "standard_error": 0.071, "cells": 122, "mean_from_the_stack_with_no_layer": 0.296}, "r2SCAN": {"vacuum_step_hafnia_less_silica_eV": -1.99, "slab_gap_eV": 2.846, "highest_filled_state_shares": {"Si": 0.0, "O": 0.95, "Hf": 0.05, "Ga": 0.0, "Sn": 0.0}, "lowest_empty_state_shares": {"Si": 0.04, "O": 0.59, "Hf": 0.04, "Ga": 0.05, "Sn": 0.28}, "threshold_shift_V": -0.032, "largest_force_left_eV_per_angstrom": 0.113, "dopants": {"Ga": {"effective_coordination_number": 4.08, "oxygen_bond_angstrom": 1.868, "share_of_its_oxygens_on_Si": 0.42, "share_of_its_oxygens_on_Hf": 0.58}, "Sn": {"effective_coordination_number": 4.74, "oxygen_bond_angstrom": 2.018, "share_of_its_oxygens_on_Si": 0.5, "share_of_its_oxygens_on_Hf": 0.44}}, "Si_O_Si_bridges": 40, "oxygens_on_one_Si": 16, "O_O_bonds": 0}, "structure_from_the_learned_potentials": {"cell_angstrom": [10.5, 10.5, 29.0], "elements": "Si O Si O Si O Si Si O O O Si O Si O O O Si O O O O Si O Si O O O O Si O O O O O O Si Si Si Si Si O O O O O Si O O O O O O O O O Si O O O Si Si O O O Si O Si O O Si Si O O Hf Hf O O Hf O Hf O O O O Hf Hf O Hf O Hf O O Hf O O O O O Hf O Hf O O O O Hf O O O O Hf O O Hf O O Hf Hf O O Hf O Hf Hf O Hf O O O Hf O O O Hf O O O O O O Hf Hf O O O Ga O O O O Ga Sn O O Ga O O Sn O O Sn Ga O Sn O", "tags": "0101000011111101111111011001100100101110100001111000001000010100110100101212211221211221122211122111212111112212111122111222121212212212221212221111111111111111111111", "positions_angstrom": [[3.743, 9.258, 7.32], [4.675, 3.445, 11.219], [0.996, 9.025, 6.478], [3.478, 1.274, 10.535], [5.669, 6.847, 7.486], [3.729, 0.395, 7.534], [1.188, 6.043, 6.159], [9.689, 3.949, 5.928], [10.258, 10.062, 12.864], [0.171, 6.844, 12.675], [9.265, 4.538, 12.296], [8.7, 1.488, 9.414], [1.455, 7.462, 10.354], [1.408, 3.797, 10.639], [6.398, 7.084, 8.911], [4.829, 4.909, 13.37], [4.955, 2.252, 13.651], [7.567, 7.693, 15.603], [0.149, 4.43, 9.894], [9.033, 0.473, 10.648], [0.28, 4.003, 15.096], [1.138, 2.275, 11.196], [3.985, 4.706, 6.28], [7.642, 10.107, 12.715], [2.054, 0.881, 11.176], [5.349, 4.508, 5.355], [6.988, 3.467, 7.188], [8.5, 2.903, 10.223], [2.181, 0.446, 12.731], [10.188, 5.199, 8.593], [9.614, 4.097, 7.555], [4.183, 10.304, 14.818], [8.946, 6.193, 8.878], [3.477, 3.138, 6.519], [1.806, 4.998, 11.666], [4.702, 2.614, 8.601], [5.333, 3.534, 12.7], [1.053, 10.418, 13.776], [3.937, 2.739, 9.997], [4.295, 1.884, 7.216], [8.041, 3.966, 11.396], [2.595, 9.152, 6.171], [4.532, 5.652, 7.531], [8.241, 4.316, 5.222], [0.747, 9.041, 8.089], [2.631, 3.622, 9.606], [1.465, 6.601, 11.749], [8.124, 7.691, 10.836], [9.036, 1.832, 13.034], [8.18, 1.117, 6.184], [0.695, 7.567, 5.812], [9.844, 1.242, 8.194], [0.072, 10.287, 5.99], [0.232, 5.026, 5.342], [1.532, 10.11, 10.319], [2.716, 5.594, 5.755], [6.854, 4.629, 6.037], [5.634, 1.477, 6.404], [7.288, 1.22, 8.595], [6.91, 3.396, 12.406], [9.772, 1.103, 6.542], [8.98, 0.403, 12.282], [5.046, 8.304, 6.983], [3.22, 8.6, 8.713], [7.279, 5.188, 10.606], [7.66, 6.537, 9.798], [6.85, 6.189, 6.547], [1.725, 8.784, 9.39], [0.929, 5.877, 7.77], [10.278, 2.436, 5.744], [4.649, 1.342, 14.95], [7.044, 1.832, 7.099], [3.228, 10.297, 17.527], [3.021, 3.077, 21.765], [7.254, 1.098, 17.518], [1.772, 6.568, 23.351], [5.876, 4.823, 23.775], [0.49, 10.137, 17.397], [2.937, 10.084, 19.601], [0.626, 4.819, 23.778], [1.773, 3.071, 23.351], [1.701, 1.165, 19.578], [8.271, 3.07, 21.766], [8.763, 1.605, 16.37], [8.683, 7.887, 16.743], [9.684, 8.319, 22.247], [7.023, 3.071, 23.352], [6.599, 6.4, 15.682], [1.057, 6.587, 19.891], [0.628, 8.319, 23.772], [4.435, 8.323, 22.247], [5.55, 10.072, 21.962], [5.176, 4.424, 16.206], [7.261, 4.657, 16.628], [0.584, 6.429, 15.314], [0.628, 1.321, 23.774], [8.27, 6.574, 21.765], [5.884, 9.981, 18.046], [8.369, 10.028, 18.643], [4.822, 9.315, 16.452], [3.069, 4.824, 23.723], [5.276, 6.706, 19.391], [0.298, 6.567, 21.962], [8.286, 4.262, 14.893], [4.653, 8.635, 20.118], [2.742, 5.212, 16.546], [6.704, 9.75, 19.876], [9.736, 7.851, 19.978], [0.3, 3.071, 21.961], [3.019, 10.07, 21.764], [6.891, 3.068, 17.875], [9.685, 4.819, 22.248], [9.936, 5.133, 20.209], [4.494, 4.894, 20.138], [9.87, 8.752, 18.091], [0.715, 1.122, 14.891], [8.32, 1.324, 23.723], [1.771, 10.069, 23.348], [8.291, 5.99, 19.487], [6.86, 1.33, 19.681], [1.882, 8.432, 19.738], [9.685, 1.322, 22.248], [5.877, 1.321, 23.777], [7.021, 6.572, 23.35], [5.889, 3.147, 19.667], [3.07, 8.321, 23.722], [0.731, 5.043, 17.026], [3.069, 1.323, 23.716], [7.068, 4.67, 20.248], [8.317, 4.822, 23.72], [4.435, 4.822, 22.248], [4.244, 1.392, 20.224], [8.32, 8.322, 23.723], [8.269, 10.073, 21.766], [2.574, 2.949, 19.59], [5.549, 3.072, 21.963], [3.02, 6.572, 21.765], [5.878, 8.324, 23.774], [1.774, 4.817, 19.16], [0.296, 10.07, 21.962], [4.52, 7.452, 17.593], [4.437, 1.321, 22.246], [7.023, 10.072, 23.352], [5.549, 6.573, 21.96], [6.599, 5.872, 18.156], [3.815, 7.327, 14.991], [4.427, 6.657, 13.264], [8.367, 7.366, 14.126], [7.022, 7.724, 19.784], [9.089, 5.033, 17.572], [5.521, 7.78, 12.452], [4.458, 6.128, 16.267], [9.501, 2.497, 14.813], [0.543, 6.861, 17.963], [5.849, 1.228, 16.049], [1.901, 7.463, 14.527], [1.521, 9.205, 14.698], [4.168, 3.031, 18.392], [1.734, 0.993, 16.735], [1.6, 2.881, 17.478], [3.327, 2.051, 15.694], [7.377, 8.204, 12.544], [3.597, 3.569, 16.724], [6.574, 8.944, 15.49], [9.746, 5.552, 13.957], [2.659, 7.133, 12.767]]}, "structure_after_r2SCAN": {"cell_angstrom": [10.5, 10.5, 29.0], "elements": "Si O Si O Si O Si Si O O O Si O Si O O O Si O O O O Si O Si O O O O Si O O O O O O Si Si Si Si Si O O O O O Si O O O O O O O O O Si O O O Si Si O O O Si O Si O O Si Si O O Hf Hf O O Hf O Hf O O O O Hf Hf O Hf O Hf O O Hf O O O O O Hf O Hf O O O O Hf O O O O Hf O O Hf O O Hf Hf O O Hf O Hf Hf O Hf O O O Hf O O O Hf O O O O O O Hf Hf O O O Ga O O O O Ga Sn O O Ga O O Sn O O Sn Ga O Sn O", "tags": "0101000011111101111111011001100100101110100001111000001000010100110100101212211221211221122211122111212111112212111122111222121212212212221212221111111111111111111111", "positions_angstrom": [[3.743, 9.258, 7.32], [4.706, 3.532, 11.121], [0.996, 9.025, 6.478], [3.49, 1.315, 10.558], [5.669, 6.847, 7.486], [3.729, 0.395, 7.534], [1.188, 6.043, 6.159], [9.689, 3.949, 5.928], [10.215, 10.008, 12.801], [0.145, 6.845, 12.554], [9.306, 4.497, 12.214], [8.699, 1.487, 9.392], [1.45, 7.448, 10.29], [1.399, 3.788, 10.616], [6.398, 7.084, 8.911], [4.796, 4.937, 13.291], [4.892, 2.255, 13.492], [7.519, 7.626, 15.434], [0.14, 4.426, 9.887], [9.028, 0.444, 10.591], [0.305, 3.994, 14.935], [1.125, 2.267, 11.158], [3.985, 4.706, 6.28], [7.602, 10.137, 12.657], [2.056, 0.888, 11.146], [5.349, 4.508, 5.355], [6.988, 3.467, 7.188], [8.489, 2.901, 10.189], [2.151, 0.436, 12.69], [10.188, 5.199, 8.593], [9.614, 4.097, 7.555], [4.189, 10.24, 14.571], [8.946, 6.193, 8.878], [3.477, 3.138, 6.519], [1.813, 4.986, 11.64], [4.702, 2.614, 8.601], [5.323, 3.569, 12.616], [1.011, 10.385, 13.696], [3.926, 2.766, 9.976], [4.295, 1.884, 7.216], [8.041, 3.964, 11.355], [2.595, 9.152, 6.171], [4.532, 5.652, 7.531], [8.241, 4.316, 5.222], [0.747, 9.041, 8.089], [2.609, 3.62, 9.568], [1.456, 6.588, 11.672], [8.141, 7.729, 10.796], [9.053, 1.828, 12.91], [8.18, 1.117, 6.184], [0.695, 7.567, 5.812], [9.844, 1.242, 8.194], [0.072, 10.287, 5.99], [0.232, 5.026, 5.342], [1.554, 10.114, 10.289], [2.716, 5.594, 5.755], [6.854, 4.629, 6.037], [5.634, 1.477, 6.404], [7.288, 1.22, 8.595], [6.91, 3.414, 12.38], [9.772, 1.103, 6.542], [8.966, 0.382, 12.213], [5.046, 8.304, 6.983], [3.22, 8.6, 8.713], [7.286, 5.216, 10.615], [7.666, 6.555, 9.79], [6.85, 6.189, 6.547], [1.728, 8.787, 9.372], [0.929, 5.877, 7.77], [10.278, 2.436, 5.744], [4.609, 1.283, 14.748], [7.044, 1.832, 7.099], [3.196, 10.202, 17.28], [2.967, 3.025, 21.518], [7.212, 1.034, 17.304], [1.718, 6.517, 23.104], [5.821, 4.771, 23.528], [0.433, 10.092, 17.19], [2.921, 10.02, 19.362], [0.572, 4.768, 23.531], [1.719, 3.019, 23.104], [1.684, 1.104, 19.289], [8.216, 3.018, 21.519], [8.713, 1.588, 16.166], [8.595, 7.793, 16.613], [9.63, 8.267, 22.0], [6.968, 3.019, 23.105], [6.536, 6.344, 15.483], [1.031, 6.54, 19.678], [0.574, 8.268, 23.525], [4.381, 8.271, 22.0], [5.495, 10.021, 21.715], [5.169, 4.328, 15.999], [7.24, 4.589, 16.435], [0.581, 6.424, 15.181], [0.574, 1.27, 23.527], [8.215, 6.522, 21.518], [5.852, 9.888, 17.795], [8.326, 9.985, 18.417], [4.775, 9.22, 16.201], [3.014, 4.773, 23.477], [5.265, 6.633, 19.189], [0.244, 6.516, 21.715], [8.306, 4.27, 14.73], [4.612, 8.58, 19.882], [2.744, 5.164, 16.317], [6.646, 9.687, 19.635], [9.693, 7.806, 19.766], [0.246, 3.02, 21.714], [2.965, 10.018, 21.517], [6.876, 3.013, 17.672], [9.631, 4.767, 22.001], [9.9, 5.082, 19.973], [4.441, 4.814, 19.9], [9.83, 8.705, 17.896], [0.664, 1.102, 14.779], [8.265, 1.273, 23.476], [1.717, 10.018, 23.102], [8.268, 5.954, 19.244], [6.779, 1.262, 19.444], [1.832, 8.402, 19.52], [9.631, 1.27, 22.001], [5.823, 1.269, 23.53], [6.967, 6.52, 23.103], [5.87, 3.111, 19.43], [3.016, 8.269, 23.475], [0.723, 4.998, 16.845], [3.015, 1.271, 23.47], [7.013, 4.667, 20.033], [8.262, 4.77, 23.473], [4.381, 4.771, 22.001], [4.183, 1.331, 19.98], [8.266, 8.27, 23.477], [8.215, 10.021, 21.519], [2.548, 2.9, 19.349], [5.495, 3.02, 21.716], [2.966, 6.52, 21.518], [5.824, 8.272, 23.527], [1.746, 4.786, 18.931], [0.242, 10.018, 21.715], [4.501, 7.366, 17.413], [4.383, 1.269, 21.999], [6.969, 10.02, 23.106], [5.494, 6.522, 21.713], [6.566, 5.805, 17.929], [3.834, 7.354, 14.875], [4.417, 6.684, 13.126], [8.356, 7.309, 13.992], [6.99, 7.676, 19.555], [9.072, 4.986, 17.371], [5.502, 7.781, 12.283], [4.475, 6.045, 16.075], [9.513, 2.511, 14.667], [0.51, 6.833, 17.766], [5.806, 1.174, 15.843], [1.913, 7.459, 14.44], [1.508, 9.19, 14.624], [4.136, 2.97, 18.154], [1.699, 0.947, 16.588], [1.562, 2.844, 17.284], [3.275, 1.959, 15.504], [7.337, 8.243, 12.47], [3.571, 3.505, 16.482], [6.556, 8.89, 15.239], [9.743, 5.568, 13.831], [2.642, 7.142, 12.681]]}, "run_times": ["melt and quench of 2 cells with the learned potential PET-MAD, 64 runs (166 atoms): 2,485 to 5,979 s each on 4 vCPUs (AMD EPYC, Intel Xeon).", "r²SCAN relaxation, 128 runs (166 atoms): 150 to 1,558 s each on 16 vCPUs (AMD EPYC, Intel Xeon).", "HSE06 single point, 4 runs (166 atoms): 434 to 637 s each on 16 vCPUs (AMD EPYC)."]}